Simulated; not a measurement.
{"formula": "Sr2PdAl", "space_group": "R3m", "property": "one free layer's structure and bands, and the energy to peel it off the crystal", "method": {"name": "r²SCAN+rVV10", "program": "dft", "known_error": "Layers with moments or a Hubbard U are all but untested against measurement, and in our tests of r²SCAN+rVV10 on others its exfoliation energies lay within the wide scatter of measurements for three crystals and 35% under the one measurement for a fourth, and of gapless layers only graphene has been compared, whose work function it put 0.3 eV too low."}, "notes": ["Energies are for each Å² that the layer has in the crystal.", "The layer's values leave out spin–orbit coupling.", "r²SCAN can give a metal moments that the real one lacks, so the layer's may be false, and so may the bands that it has with them.", "The layer was relaxed with about 14 Å of vacuum between its images, keeping its symmetry, and wasn't tested for distortions or unstable vibrations. Its cell is converged to about 0.3% by its stress, with any steps made between relaxations in fixed cells.", "The space group and the ground state are the bulk crystal's, as are the sizes of the errors in the later notes, though their warnings about the method hold for the layer too."], "caution": "Some of these results are doubtful; see the notes after them.", "structure": {"free_layer": {"layer_group_in_its_standard_setting": "p-6m2", "cell": {"a": 4.448, "b": 4.448, "gamma": 120.0}, "columns": ["element", "x", "y", "height_Å"], "atoms": [["Sr", 0.0, 0.0, -2.039], ["Sr", 0.0, 0.0, 2.039], ["Pd", 0.3333, 0.6667, 0.0], ["Al", 0.6667, 0.3333, 0.0]], "relaxed_in": "r²SCAN+rVV10"}, "bulk_crystal": {"cell": {"a": 4.374, "c": 24.44}, "sites": [["Sr", "3a", 0, 0, 0], ["Sr", "3a", 0, 0, 0.1778], ["Pd", "3a", 0, 0, 0.4207], ["Al", "3a", 0, 0, 0.7559]], "relaxed_in": "r²SCAN+rVV10", "starting_structure": "a calculated one from the Alexandria database"}}, "values": {"exfoliation_energy_meV_per_Å2": 41.3, "exfoliation_energy_meV_per_atom": 171, "layer_band_gap_eV": 0.0, "layer_states_at_fermi_level_per_eV_per_atom": 0.78, "layer_work_function_eV": 2.82, "layer_magnetic_order": "ferromagnetic", "layer_net_moment_μB_per_formula_unit": 0.14, "layer_thickness_between_outermost_nuclei_Å": 4.08, "layer_strain_when_freed_percent": 1.7, "layer_spacing_in_the_crystal_Å": 8.15, "shortest_contact_between_layers_Å": 4.56}, "ground_state": {"method": "r²SCAN+rVV10", "program": "dft", "energy_above_hull_meV_per_atom": 33, "magnetic_order": "none"}, "notes_on_the_results": {"notes": ["Those differ slightly, which adds to the error of any difference between the runs, and can by itself fail a check.", "Unlike the crystal, the free layer has moments, from a start with parallel spins, which alone was tried.", "The shortest contact between the crystal's layers is Sr–Sr, which may be partly a chemical bond, unlike those in the van der Waals crystals of our tests.", "The remaining notes are on the crystal's structure and ground state.", "No moments are counted, by the atomic spheres and the net moment, but the run that gives the ground state's energy is spin-polarised, which the real crystal may not be. Its spin density's absolute value adds up to 0.16 μB per atom. Other results here may be for a state without spin."]}, "run_times": {"this_property": ["r²SCAN+rVV10 single point (4 atoms, 1,352 k-points): 58 s on 4 vCPUs (AMD EPYC).", "r²SCAN+rVV10 single point (4 atoms, 1,352 k-points): 25 s on 16 vCPUs (AMD EPYC).", "r²SCAN+rVV10 single point, 4 runs (4 atoms, 169 k-points, cell with vacuum): from 18 s to 84 s (spin-polarised) on 4 vCPUs (AMD EPYC), summing to 4.0 min.", "r²SCAN+rVV10 relaxation in a fixed cell, 3 runs (4 atoms, 169 k-points, spin-polarised, cell with vacuum): from 63 s to 85 s (both of those: 4 steps) on 16 vCPUs (AMD EPYC), summing to 3.5 min.", "r²SCAN+rVV10 single point with band energies (4 atoms, 169 k-points, bands at 90 k-points, spin-polarised, cell with vacuum): 34 s on 16 vCPUs (AMD EPYC).", "Together these used 92 vCPU-minutes."]}}